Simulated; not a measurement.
{"formula": "EuSnP", "space_group": "P4/nmm", "property": "vacancy", "of": {"defect": "Eu vacancy", "charge": 0}, "method": {"name": "r²SCAN+rVV10 supercell, relaxed in a fixed cell", "program": "our DFT code", "known_error": "In 25 pure metals the vacancy's energy was 0.3 eV from the measured one on average and up to 1.1 eV off; no alloy or metallic compound was checked, and of magnetic compounds only two oxides, whose O vacancies were 0.3 and 0.9 eV too high."}, "notes": ["It is in a ferromagnetic supercell of 48 atoms that repeats every 12.0 Å.", "Without a U, a semilocal functional misjudges the 4f shell of Eu. So a vacancy that changes the number of 4f electrons may be 1 eV or more off, and in an oxide one that adds to them is probably too cheap.", "In the compound the chemical potential of Eu is at most its element's, and wherever it is lower, the vacancy costs less by as much.", "The values leave out spin–orbit coupling.", "The remaining notes are on the crystal's structure and ground state.", "r²SCAN puts Eu's filled 4f levels too high, which narrows the gap of a compound of divalent Eu or closes it, and its volume can be 5% too small. It also binds trivalent Eu too weakly, by about 0.6 eV for each Eu atom beyond its usual error, in our test against measurement."], "caution": "The crystal's structure or ground state is in some doubt; see the notes after the results.", "values": {"formation_energy_with_its_atom_put_in_its_element_eV": 4.51, "the_same_with_no_atom_moved_eV": 4.67, "element_as": "distorted bcc Eu (space group Cmme, antiferromagnetic in r²SCAN+rVV10)", "change_of_net_moment_muB": -7.4}, "structure": {"origin_choice": 2, "cell": {"a": 4.246, "c": 8.662}, "sites": [["Eu", "2c", 0.25, 0.25, 0.1695], ["Sn", "2c", 0.25, 0.25, 0.5481], ["P", "2c", 0.25, 0.25, 0.8352]], "relaxed_in": "r²SCAN+rVV10", "starting_structure": "a measured one from the Crystallography Open Database"}, "ground_state": {"method": "r²SCAN+rVV10", "program": "our DFT code", "energy_above_hull_meV_per_atom": 0, "magnetic_order": "ferromagnetic"}, "repeats": [{"of": "a vacancy", "report": ["Vacancy of Eu, by VASP in r²SCAN+rVV10, with the atoms where our DFT code left them: 4.48 eV, against distorted bcc Eu (space group Cmme, antiferromagnetic in r²SCAN+rVV10). It changes the crystal's net moment by −7.13 μB. The repeat's moment is on the relaxation's k-points, where our DFT code's is −7.13 μB.", "It ran on the relaxation's k-points, where it gave 4.46 eV, and takes the first calculation's correction for finer ones. Its own bands weren't checked for crowding by electrons or holes.", "The repeat keeps the first calculation's atoms and supercell, so it doesn't show whether a lower form was missed, or test the supercell's size."]}], "notes_on_the_results": {"notes": ["Relaxing moves the nearest atoms: 5 P by 0.06 Å outwards on average; 1 Sn by 0.07 Å inwards.", "A learned potential (PET-OMat) gave DFT its first guess, and found no other low minimum by pushing the atoms around this vacancy.", "The remaining notes are on the crystal's structure and ground state.", "Spin–orbit coupling takes the ground state's density of states at the Fermi level from 0.58 to 0.77 per eV per atom. So large a change may come from a sharp peak, and is then unreliable.", "r²SCAN+rVV10 can choose the wrong magnetic order in a metal."]}, "run_times": {"this_property": ["The learned potential PET-OMat, relaxations of a supercell with a vacancy (47 atoms, 1 defect position): 26 s on 16 vCPUs (AMD EPYC).", "Our DFT code, r²SCAN+rVV10 relaxation in a fixed cell, 2 runs (16 k-points, spin-polarised): 39 s (48 atoms, 5 steps) and 80 s (47 atoms, 6 steps) on 16 vCPUs (AMD EPYC).", "Our DFT code, r²SCAN+rVV10 single point, 3 runs (spin-polarised): from 13 s (6 atoms, 1,000 k-points) to 3.1 min (47 atoms, 5×5×5 k-mesh) on 16 vCPUs (AMD EPYC), summing to 4.0 min.", "Our DFT code, r²SCAN+rVV10 single point (6 atoms, 128 k-points, spin-polarised): 10 s on 4 vCPUs (AMD EPYC).", "Together these used 1.7 vCPU-hours.", "Its runs, timed or not, include those on the perfect crystal, but not any shared ones behind its element's energy."]}}